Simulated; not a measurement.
{"formula": "LaMnAlGe2", "space_group": "I-4m2", "property": "electric field gradients and quadrupole couplings", "method": {"name": "r²SCAN", "program": "dft", "known_error": "In our tests on 74 crystals, none a known magnet or with a U, 83 quadrupole couplings lay typically 10% from the measured ones, but small ones can be far off, and in four salts with nearly degenerate d orbitals Fe's Mössbauer splittings were mostly 1.6 to 3 times too large."}, "notes": ["The gradients are for atoms at rest. Vzz is the tensor's principal value of largest size. A coupling is the size of eQVzz/h, for the isotope's tabulated quadrupole moment Q (Stone, IAEA, INDC(NDS)-0833, 2021).", "The gradients are those of the magnetic state, whose order, uneven filling of the orbitals or slight distortion can give a site a gradient or an asymmetry that the structure's symmetry forbids. Where it makes a site's atoms differ, the largest is given. An NQR line leaves out the hyperfine field of that order, which would split it.", "The remaining notes are on the crystal's structure and ground state.", "r²SCAN can give a metal moments that are too large, or that the real one lacks, and can choose the wrong order."], "caution": "Some of these results are doubtful; see the notes after them.", "structure": {"cell": {"a": 4.149, "c": 11.517}, "sites": [["La", "2a", 0, 0, 0], ["Mn", "2c", 0, 0.5, 0.25], ["Al", "2d", 0, 0.5, 0.75], ["Ge", "4e", 0, 0, 0.3835]], "relaxed_in": "r²SCAN", "starting_structure": "a calculated one from the Alexandria database"}, "values": {"sites": {"La": {"Vzz_1e21_V_per_m2": 0.99, "asymmetry": 0.0, "isotope": "139La", "quadrupole_coupling_size_MHz": 4.91, "highest_NQR_line_MHz": 1.05}, "Mn": {"Vzz_1e21_V_per_m2": -2.11, "asymmetry": 0.0, "isotope": "55Mn", "quadrupole_coupling_size_MHz": 16.9, "highest_NQR_line_MHz": 5.06}, "Al": {"Vzz_1e21_V_per_m2": 0.55, "asymmetry": 0.0, "Vzz_axis": "along c", "isotope": "27Al", "quadrupole_coupling_size_MHz": 1.94, "highest_NQR_line_MHz": 0.582}, "Ge": {"Vzz_1e21_V_per_m2": 10.0, "asymmetry": 0.87, "isotope": "73Ge", "quadrupole_coupling_size_MHz": 47.4, "highest_NQR_line_MHz": 7.39}}}, "ground_state": {"method": "r²SCAN", "program": "dft", "energy_above_hull_meV_per_atom": 0, "magnetic_order": "antiferromagnetic"}, "notes_on_the_results": {"notes": ["By Löwdin's projections, Al's p orbital along the axis of Vzz holds 0.69 electrons, and the two across it 0.76 each on average. These counts move charge from anions to cations, so they compare only between sites with like neighbours, and to about 0.03 electron. In our tests an imbalance of under 0.2 electron followed the gradient poorly.", "At La, Mn and Ge, a coarser mesh of k-points may change the gradient by up to a quarter, or by 0.04 × 10²¹ V/m² where it is small.", "Where the asymmetry is near 1, Vzz's sign and axis say little."]}, "run_times": {"this_property": ["r²SCAN single point with electric field gradients, 2 runs (10 atoms, spin-polarised): 34 s (968 k-points) and 38 s (1,960 k-points) on 16 vCPUs (AMD EPYC).", "r²SCAN single point (10 atoms, 432 k-points, spin-polarised): 55 s on 4 vCPUs (AMD EPYC).", "Together these used 23 vCPU-minutes."]}}